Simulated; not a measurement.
{"formula": "Ti2NbPd", "space_group": "P4/mmm", "property": "plasma frequency and Fermi velocity", "method": {"name": "r²SCAN", "program": "The DFT code and BoltzTraP2 26.3.1", "known_error": "In our tests on 28 metals, its plasma frequencies missed the measured ones by 13% in the median and were mostly too high, most of all in the magnets Fe and FeSn, at 1.7 and 2.6 times the measured."}, "notes": ["BoltzTraP2 interpolated the bands from 294 irreducible k-points. The sums over the Fermi surface are at 300 K, without spin–orbit coupling. The plasma frequency is Drude's, unscreened. All electrons are taken to have one mean free path λ, which isn't calculated. Correlations that make electrons heavier are left out."], "caution": "The crystal's structure or ground state is in some doubt; see the notes after the results.", "structure": {"cell": {"a": 4.483, "c": 3.221}, "sites": [["Ti", "2e", 0, 0.5, 0.5], ["Nb", "1a", 0, 0, 0], ["Pd", "1c", 0.5, 0.5, 0]], "relaxed_in": "r²SCAN", "starting_structure": "a calculated one from the Alexandria database"}, "values": {"plasma_frequency_eV": 5.0, "rms_fermi_velocity_1e5_m_per_s": 4.09, "resistivity_times_mean_free_path_1e-16_ohm_m2": 8.86, "lowest_plasma_frequency_eV": 4.38, "highest_plasma_frequency_eV": 6.05, "resistivity_times_mean_free_path_along_best_axis_1e-16_ohm_m2": 6.52, "resistivity_times_mean_free_path_along_worst_axis_1e-16_ohm_m2": 10.8}, "ground_state": {"method": "r²SCAN", "program": "dft", "energy_above_hull_meV_per_atom": 59, "magnetic_order": "none"}, "notes_on_the_results": {"notes": ["The plasma frequency is 4.38 eV in the ab plane and 6.05 along c, with a root mean square of 5.00. On their own k-mesh, these sums have 0.93 states per eV and atom at the Fermi level.", "The resistivity times λ is 10.8 × 10⁻¹⁶ Ω m² in the ab plane and 6.52 along c, with a harmonic mean of 8.86.", "The remaining notes are on the crystal's structure and ground state.", "Another structure of this formula, one from Alexandria in space group P4/mmm too but with its atoms arranged differently, lies 43 meV per atom below the crystal."]}, "run_times": {"this_property": ["r²SCAN single point with band energies, 3 runs (4 atoms, 648 k-points): from 8 s (bands at 120 k-points) to 17 s (bands at 294 k-points) on 4 vCPUs, summing to 35 s.", "BoltzTraP2, band interpolation and Boltzmann transport, 2 runs (4 atoms): 7 s (6 bands, 120 irreducible k-points) and 7 s (7 bands, 294 irreducible k-points) on 4 vCPUs (AMD EPYC).", "Together these used 3.3 vCPU-minutes."]}}